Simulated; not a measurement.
{"formula": "BaSrAuN", "space_group": "Cmcm", "property": "relaxed structure and formation energy", "method": {"name": "r²SCAN+rVV10", "program": "our DFT code", "known_error": "On compounds with a large volume per atom in our tests, it missed measured formation enthalpies by 0.06 eV per atom and volumes by 1.7% on average. Its competing phases and elements may have used any of our builds. Put on one zero, their energies agreed within 0.13 meV per atom in nine of ten, but about one magnetic run in fifty ended in another state."}, "notes": ["A learned potential took the relaxation's first steps, and DFT finished it. No distortion of lower symmetry was looked for, except any that an order of spins or orbitals brings, so the crystal may be unstable against one.", "The values with spin–orbit coupling rest on a further run, with no atom moved. All the others leave it out. In our tests on six compounds, our DFT code and VASP differed by 0.01 eV per atom on average in the coupling's effect on the formation energy.", "The hull is built from a list of measured and predicted phases of these elements, in the same method. Most of those were relaxed by a learned potential and then loosely by DFT, which in a few left the potential's cell as it was.", "In our tests the cohesive energies of 22 transition metals missed by 0.4 eV per atom on average, and a compound carries its elements' errors in proportion.", "The formation energy is relative to bcc Ba, fcc Sr (ferromagnetic in r²SCAN+rVV10, unlike the real metal; the moments lower that metal by about 8 meV per Sr atom), fcc Au and N₂ molecules.", "Our list of phases has no other structure of this formula, so none was compared.", "Its two gaps alone don't show whether spin–orbit coupling has inverted the bands."], "caution": "Some of these results are doubtful; see the notes after them.", "values": {"formation_energy_eV_per_atom": -0.764, "energy_above_hull_meV_per_atom": 0, "cohesive_energy_eV_per_atom": 3.96, "band_gap_eV": 0.15, "gap_is_direct": false, "least_direct_gap_eV": 0.2, "density_g_per_cm3": 7.26, "volume_Å3_per_atom": 24.93, "magnetic_order": "none", "formation_energy_with_spin_orbit_eV_per_atom": -0.743, "band_gap_with_spin_orbit_eV": 0.16, "least_direct_gap_with_spin_orbit_eV": 0.21, "dimensions_of_bonding": 3, "is_polar": false, "nearest_neighbours_Å": {"Sr–N": 2.58, "Ba–N": 2.69, "Au–Au": 3.14}, "neighbours": {"Ba": "2 N at 2.69 Å (91° apart) and 6 Au (2 at 3.40 and 4 at 3.46 Å)", "Sr": "4 N (2 at 2.58 and 2 at 2.68 Å) and 1 Au at 3.37 Å [SrN₄, with angles of 95, 96 and 164°]", "Au": "2 Au at 3.14 Å, 1 Sr at 3.37 Å and 6 Ba (2 at 3.40 and 4 at 3.46 Å)", "N": "4 Sr (2 at 2.58 and 2 at 2.68 Å) and 2 Ba at 2.69 Å [NSr₄Ba₂ octahedron, angles 85 to 96°]"}, "shortest_distances_of_other_pairs_Å": {"Sr–Sr": 3.54, "Ba–Sr": 3.6, "Ba–Ba": 3.85}, "lowest_mixture_of_other_formulas": [{"formula": "BaAu", "space_group": "Pnma", "share_of_atoms": 0.333, "formation_energy_eV_per_atom": -0.756, "structure_is_from": "the Materials Project"}, {"formula": "BaN2", "space_group": "C2/c", "share_of_atoms": 0.25, "formation_energy_eV_per_atom": -0.758, "structure_is_from": "the Materials Project"}, {"formula": "Sr2N", "space_group": "R-3m", "share_of_atoms": 0.25, "formation_energy_eV_per_atom": -0.724, "structure_is_from": "the Materials Project"}, {"formula": "SrAu", "space_group": "P2_1/m", "share_of_atoms": 0.167, "formation_energy_eV_per_atom": -0.783, "structure_is_from": "the Materials Project"}], "energy_above_that_mixture_meV_per_atom": -11}, "structure": {"cell": {"a": 3.85, "b": 19.541, "c": 5.303}, "sites": [["Ba", "4c", 0, 0.1005, 0.25], ["Sr", "4c", 0, 0.2846, 0.25], ["Au", "4c", 0, 0.457, 0.25], ["N", "4c", 0, 0.6966, 0.25]], "relaxed_in": "r²SCAN+rVV10", "before_relaxation": {"source": "a calculated one, made by putting other elements into a structure from the Materials Project or the Crystallography Open Database and relaxing it with the learned potential PET-OMat", "space_group": "Cmcm", "cell": {"a": 3.917, "b": 20.007, "c": 5.4}, "sites": [["Ba", "4c", 0, 0.1017, 0.25], ["Sr", "4c", 0, 0.2837, 0.25], ["Au", "4c", 0, 0.4561, 0.25], ["N", "4c", 0, 0.6977, 0.25]]}}, "notes_on_the_results": {"notes": ["With a gap as narrow as this crystal's, r²SCAN+rVV10 can put the wrong valley lowest, as it does in Ge.", "Through its 4 N, Sr shares edges with 4 Sr, and corners with 4 Sr (Sr–N–Sr 96 to 164°). That count leaves out Ba and Au.", "The relaxed crystal is itself among the listed phases, one from our own calculations.", "No moments survive from a start with parallel spins.", "The band gap is indirect, from a point near k = (0.51, 0, 0.09) to a point near k = (0.52, 0, 0). At their nearest, the two edges' k-points lie 0.11 Å⁻¹ apart. The least direct gap lies at a point near k = (0.51, 0, 0.06). Here k is in the reciprocal axes of the conventional cell.", "In r²SCAN+rVV10, a gap as narrow as this crystal's is often half the real one, or less."]}, "run_times": {"relaxation_and_ground_state": ["Our DFT code, r²SCAN+rVV10 single point, 6 runs (8 atoms): from 7 s (60 k-points) to 15 s (200 k-points) on 4 vCPUs (AMD EPYC), summing to 66 s.", "Our DFT code, r²SCAN+rVV10 relaxation (8 atoms, 144 k-points, 5 steps): 11 s on 16 vCPUs (AMD EPYC).", "Our DFT code, r²SCAN+rVV10 single point with band energies (8 atoms, 120 k-points, bands at 124 k-points): 10 s on 16 vCPUs (AMD EPYC).", "Our DFT code, r²SCAN+rVV10 single point with band energies, 3 runs (8 atoms, 120 k-points): from 11 s (bands at 15 k-points) to 12 s (bands at 30 k-points) on 4 vCPUs (AMD EPYC), summing to 35 s.", "Our DFT code, r²SCAN+rVV10+SOC single point with band energies, 2 runs (8 atoms, 60 k-points): 9 s (bands at 15 k-points) and 13 s (with a search for the band edges over many further k-points) on 16 vCPUs (AMD EPYC).", "Together these used 18 vCPU-minutes."]}}